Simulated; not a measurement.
{"formula": "BaMg2NiIn", "space_group": "P4/mmm", "property": "magnetic ground state among collinear orders", "method": {"name": "r²SCAN", "program": "dft", "known_error": "On metals of V to Ni other than oxides and halides in our tests, it told rightly whether a magnet has a net moment or is an antiferromagnet in 82 of 96, made strong magnets' net moments 14% too large on average, and gave moments to 13 of 22 that have no magnetic order. Its competing phases and elements may have used any of our builds. Put on one zero, their energies agreed within 0.13 meV per atom in nine of ten, but about one magnetic run in fifty ended in another state."}, "notes": ["The moments are spins alone, and a site's is that within a sphere whose radius is about 0.4 of its atom's shortest bond.", "The polarisation is averaged over about 0.1 eV.", "Moments that are too large can reverse the polarisation's sign, as they do in iron.", "In our tests r²SCAN made most magnetic metals' net moments too large, a few by over half. A weak moment can be several times too large, and even a large one may not be real."], "caution": "Some of these results are doubtful; see the notes after them.", "structure": {"cell": {"a": 5.061, "c": 4.996}, "sites": [["Ba", "1a", 0, 0, 0], ["Mg", "2e", 0, 0.5, 0.5], ["Ni", "1d", 0.5, 0.5, 0.5], ["In", "1c", 0.5, 0.5, 0]], "relaxed_in": "r²SCAN", "starting_structure": "a calculated one from the Alexandria database"}, "values": {"magnetic_order": "ferromagnetic", "kind_of_order_is_decided_in_this_method": true, "net_moment_μB_per_formula_unit": 0.89, "magnetisation_T": 0.081, "site_moments_μB": {"Ba": 0.16, "Ni": 0.24}, "spin_polarisation_at_fermi_level_percent": 18, "list_of_orders": [{"order": "parallel spins", "energy_meV_per_magnetic_atom": 0}, {"order": "no moments", "energy_meV_per_magnetic_atom": 41}]}, "ground_state": {"method": "r²SCAN", "program": "dft", "energy_above_hull_meV_per_atom": 101}, "notes_on_the_results": {"notes": ["By their coarse meshes of k-points, the list's energies can be several meV off.", "This is the lowest state found from eight collinear starts. The list's distances and energies, per Ni, are from rougher runs with fewer k-points, on the structure relaxed from parallel spins. With the two compared states relaxed and with the full k-points, the best other state lies 46 meV per Ni higher. Most of the moment lies outside the spheres of the atoms that count as magnetic, so these energies aren't couplings between those atoms' spins."]}}